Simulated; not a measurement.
{"formula": "RuPt6Zn", "space_group": "P4/mmm", "property": "magnetic ground state among collinear orders", "method": {"name": "r²SCAN", "program": "dft", "known_error": "On metals with no moment on V to Ni or in an f shell in our tests, it told rightly whether a magnet has a net moment or is an antiferromagnet in 4 of 7, gave moments to 7 of 18 that have no magnetic order, and made weak magnets' moments several times too large. Its competing phases and elements may have used any of our builds. Put on one zero, their energies agreed within 0.13 meV per atom in nine of ten, but about one magnetic run in fifty ended in another state."}, "notes": ["The moments are spins alone, and a site's is that within a sphere whose radius is about 0.4 of its atom's shortest bond.", "A label such as Pt1 counts that element's sites, in the structure's order.", "The values with spin–orbit coupling rest on a further run, with no atom moved and the spins started along c. All the others leave it out.", "The polarisation is averaged over about 0.1 eV.", "The magnetic orders were compared without spin–orbit coupling, which is strong on Ru, and can change which is lowest.", "r²SCAN can give a metal moments that are too large, or that the real one lacks, and can choose the wrong order."], "caution": "Some of these results are doubtful; see the notes after them.", "structure": {"cell": {"a": 3.916, "c": 7.811}, "sites": [["Ru", "1a", 0, 0, 0], ["Pt", "1c", 0.5, 0.5, 0], ["Pt", "1d", 0.5, 0.5, 0.5], ["Pt", "4i", 0, 0.5, 0.2509], ["Zn", "1b", 0, 0, 0.5]], "relaxed_in": "r²SCAN", "starting_structure": "a calculated one from the Alexandria database"}, "values": {"magnetic_order": "ferromagnetic", "kind_of_order_is_decided_in_this_method": true, "net_moment_μB_per_formula_unit": 3.81, "magnetisation_T": 0.37, "site_moments_μB": {"Ru": 2.06, "Pt1": 0.34, "Pt2": 0.22, "Pt3": 0.32}, "spin_polarisation_at_fermi_level_percent": 3, "with_spin_orbit": {"sizes_of_spin_moments_μB": {"Ru": 1.75, "Pt": 0.24}, "net_spin_moment_μB_per_formula_unit": 3.11}, "without_it_on_the_same_k_points": {"sizes_of_spin_moments_μB": {"Ru": 1.92, "Pt": 0.29}, "net_spin_moment_μB_per_formula_unit": 3.53}, "list_of_orders": [{"order": "parallel spins", "energy_meV_per_magnetic_atom": 0}, {"order": "spins opposed in none of the Ru–Ru pairs at 3.91 Å and half at 7.84 Å", "energy_meV_per_magnetic_atom": 39}, {"order": "spins opposed in none of the Ru–Ru pairs at 3.91 Å and all at 7.84 Å", "energy_meV_per_magnetic_atom": 66}, {"order": "spins opposed in half of the Ru–Ru pairs at 3.91 Å and all at 7.84 Å", "energy_meV_per_magnetic_atom": 76}, {"order": "spins opposed in all of the Ru–Ru pairs at 3.91 Å and none at 7.84 Å", "energy_meV_per_magnetic_atom": 107}]}, "ground_state": {"method": "r²SCAN", "program": "dft", "energy_above_hull_meV_per_atom": 29}, "notes_on_the_results": {"notes": ["By their coarse meshes of k-points, the list's energies can be several meV off.", "This is the lowest state found from nine collinear starts. The list's distances and energies, per Ru, are from rougher runs with fewer k-points, on the structure relaxed from parallel spins. With the two compared states relaxed and with the full k-points, the best other state of short period (spins opposed in none of the pairs at 3.91 Å and all at 7.84 Å) lies 62 meV per Ru higher. An order that turns over less often, as with two layers up and two down, or unevenly, as with one spin in four, lies closer to parallel spins, at +39 meV per Ru in the rougher runs, but isn't counted as the best other state. The list leaves out further states, from +78 up."]}}